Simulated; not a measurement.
{"formula": "GdHIF", "space_group": "R-3m", "property": "relaxed structure and formation energy", "method": {"name": "r²SCAN+rVV10", "program": "dft", "known_error": "On layered crystals in our tests, it missed measured formation enthalpies by 0.08 eV per atom and volumes by 1.9% on average. Its competing phases and elements may have used any of our builds. Put on one zero, their energies agreed within 0.13 meV per atom in nine of ten, but about one magnetic run in fifty ended in another state."}, "notes": ["A learned potential took the relaxation's first steps, and DFT finished it. No distortion of lower symmetry was looked for, except any that an order of spins or orbitals brings, so the crystal may be unstable against one.", "The values with spin–orbit coupling rest on a further run, with no atom moved and the spins started along c. All the others leave it out.", "The hull is built from a list of measured and predicted phases of these elements, in the same method. Most of those were relaxed by a learned potential and then loosely by DFT, which in a few left the potential's cell as it was.", "The formation energy leaves out zero-point energy, which matters with so much hydrogen.", "Our list of phases has no other structure of this formula, so none was compared.", "Its gap is called direct or indirect in the zone of the magnetic cell, which is 4 times as large as the crystal's primitive cell and folds its bands.", "The gap of a halide in r²SCAN+rVV10 is typically 25 to 35% too narrow, by our tests.", "With spin–orbit coupling a gap in r²SCAN+rVV10 is usually too narrow, so it needn't be nearer the real one than the gap without.", "r²SCAN+rVV10 can choose the wrong magnetic order, or give one to a crystal that really has none."], "caution": "Some of these results are doubtful; see the notes after them.", "structure": {"cell": {"a": 3.923, "c": 34.076}, "sites": [["Gd", "6c", 0, 0, 0.1165], ["H", "6c", 0, 0, 0.4509], ["I", "6c", 0, 0, 0.2815], ["F", "6c", 0, 0, 0.1854]], "relaxed_in": "r²SCAN+rVV10", "before_relaxation": {"source": "a calculated one, made by putting other elements into a structure from the Materials Project or the Crystallography Open Database and relaxing it with the learned potential PET-OMat", "space_group": "R-3m", "cell": {"a": 3.967, "c": 35.704}, "sites": [["Gd", "6c", 0, 0, 0.1178], ["H", "6c", 0, 0, 0.4508], ["I", "6c", 0, 0, 0.2772], ["F", "6c", 0, 0, 0.185]]}}, "values": {"formation_energy_eV_per_atom": -2.259, "energy_above_hull_meV_per_atom": 41, "cohesive_energy_eV_per_atom": 4.5, "band_gap_eV": 2.74, "gap_is_direct": true, "least_direct_gap_eV": 2.74, "density_g_per_cm3": 6.67, "volume_Å3_per_atom": 18.93, "magnetic_order": "antiferromagnetic", "kind_of_order_is_decided_in_this_method": true, "net_moment_μB_per_formula_unit": 0.0, "formation_energy_with_spin_orbit_eV_per_atom": -2.252, "band_gap_with_spin_orbit_eV": 2.28, "dimensions_of_bonding": 2, "is_polar": false, "nearest_neighbours_Å": {"Gd–H": 2.27, "Gd–F": 2.35, "Gd–I": 3.16}, "neighbours": {"Gd": "3 H at 2.27 Å, 4 F (1 at 2.35 and 3 at 2.51 Å) and 3 I at 3.16 Å", "H": "3 Gd at 2.27 Å", "I": "3 Gd at 3.16 Å", "F": "4 Gd (1 at 2.35 and 3 at 2.51 Å)"}, "shortest_distances_of_other_pairs_Å": {"Gd–Gd": 3.92}, "lowest_mixture_of_other_formulas": [{"formula": "GdHI2", "space_group": "P6_3/mmc", "share_of_atoms": 0.5, "formation_energy_eV_per_atom": -1.388, "structure_is_from": "OQMD"}, {"formula": "GdF3", "space_group": "Pnma", "share_of_atoms": 0.333, "formation_energy_eV_per_atom": -4.467, "structure_is_by_analogy": true}, {"formula": "GdH3", "space_group": "P-3c1", "share_of_atoms": 0.167, "formation_energy_eV_per_atom": -0.698, "structure_is_from": "the Materials Project"}], "energy_above_that_mixture_meV_per_atom": 41}, "notes_on_the_results": {"notes": ["Through its 3 H, 3 I and 4 F, Gd shares faces with 6 Gd, and edges with 3 Gd.", "The strongest bonds, judged by their lengths, form layers, and the shortest contact between those is I–I at 4.20 Å.", "The formation energy is relative to ferromagnetic hcp Gd, H₂ molecules, solid I₂ and F₂ molecules.", "Its band edges weren't searched for again with spin–orbit coupling, so its gap with that may be too wide."]}, "run_times": {"relaxation_and_ground_state": ["r²SCAN+rVV10 single point, 10 runs (spin-polarised): from 4 s (8 atoms, 49 k-points, light settings) to 18 s (16 atoms, 32 k-points, light settings) on 4 vCPUs, summing to 99 s.", "r²SCAN+rVV10 single point, 3 runs (spin-polarised, light settings): from 6 s to 9 s (both of those: 16 atoms, 64 k-points) on 16 vCPUs (AMD EPYC), summing to 24 s.", "r²SCAN+rVV10 relaxation, 5 runs (spin-polarised): from 7 s (8 atoms, 512 k-points, 2 steps) to 59 s (32 atoms, 128 k-points, 2 steps) on 16 vCPUs, summing to 1.9 min.", "r²SCAN+rVV10 single point with band energies, 3 runs (32 atoms, spin-polarised): from 31 s (12 k-points, bands at 10 k-points) to 59 s (128 k-points, bands at 68 k-points) on 16 vCPUs, summing to 2.2 min.", "r²SCAN+rVV10+SOC single point with band energies (32 atoms, 12 k-points, bands at 10 k-points): 37 s on 16 vCPUs (AMD EPYC).", "Together these used 90 vCPU-minutes."]}}